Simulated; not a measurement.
{"formula": "Cu2MoS4", "space_group": "P-42m", "property": "point defect", "of": {"defect": "N on S's site"}, "method": {"name": "r²SCAN+rVV10 supercell at one k-point, searched from several starting structures in PBEsol, corrected for its size, and set against HSE06's band edges", "program": "VASP 6.6.1, with our DFT code for the band edges and the permittivity, and pydefect 0.10.1 for the correction", "known_error": "Twenty-four acceptors' levels were 0.26 eV from measured ones on average, and mostly too deep; formation energies were 0.5 eV off for Schottky and Frenkel pairs, nearly all in halides, and a like calculation of neutral oxygen vacancies was 0.8 eV off."}, "notes": ["Charges from +1 to −1 were calculated, in a supercell of 56 atoms whose images lie 10.7 Å apart. There, at one mean-value k-point, away from Γ, VASP relaxed nine defect structures with PBEsol, and then, with r²SCAN+rVV10, the best at each charge that the defect held. A relaxation stops, often at its first step in the second functional, once it is predicted to gain under 4 meV more in the first or 8 meV in the second, and that gain is counted. One that runs out of steps may have up to 50 meV left. The size correction (after Kumagai and Oba) uses a static permittivity of 5.0 to 7.7 by axis.", "The remaining notes are on the crystal's structure and ground state.", "r²SCAN+rVV10 puts Cu's and Ag's filled d levels too high, so such a compound's gap is typically 0.6 to 1.1 eV too narrow, and can close."], "caution": "Some of these results are doubtful; see the notes after them.", "values": {"host_band_gap_eV": 1.83, "stable_charges": [0, -1], "transition_levels": [{"charges": "0/-1", "above_valence_band_eV": 0.9, "below_conduction_band_eV": 0.93}], "formation_energy_with_fermi_level_at_valence_band_top_eV": {"+1": 3.04, "0": 2.83, "-1": 3.73}, "formation_energy_with_fermi_level_in_mid_gap_eV": 2.82, "growth_for_these_energies": {"favours_the_defect": "most", "chemical_potentials_from_elements_at_0_K_eV": {"N": -1.03, "S": -0.41}, "in_equilibrium_with": ["the phases into which the crystal would decompose, in its place", "N₂ gas at 1000 K and 1 bar", "solid CuS from our own calculations", "solid Cu₃S₂ (structure by analogy)"]}, "unpaired_electrons": {"0": 1, "-1": 0}}, "structure": {"cell": {"a": 5.36, "c": 5.166}, "sites": [["Cu", "2e", 0.5, 0, 0], ["Mo", "1a", 0, 0, 0], ["S", "4n", 0.2404, 0.2404, 0.2494]], "relaxed_in": "r²SCAN+rVV10", "starting_structure": "a calculated one from the Alexandria database"}, "ground_state": {"method": "r²SCAN+rVV10", "program": "our DFT code", "energy_above_hull_meV_per_atom": 75, "magnetic_order": "none"}, "notes_on_the_results": {"notes": ["Aligned by the mean electrostatic potential, HSE06's valence-band top lies 0.49 eV below r²SCAN+rVV10's, and its conduction-band bottom 0.18 eV above r²SCAN+rVV10's, whose gap is 1.16 eV with the supercell's settings. Unless it is said below, a deep level stays put while those edges move, so its depth changes by that edge's shift.", "No positive state was found to be stable in the gap (though the crossing (+1/0) lies only 0.21 eV inside the valence band).", "At a charge of −1, it has 1 Mo at 1.77 Å and 2 Cu at 2.02 Å, where S had 1 Mo at 2.23 Å and 2 Cu at 2.29 Å, and lies 0.6 Å off the site. At a charge of 0, with one unpaired electron and 47% of the atoms' spin on one N, two Cu and one S, it has 1 Mo at 1.78 Å and 2 Cu at 1.99 Å, where S had 1 Mo at 2.23 Å and 2 Cu at 2.29 Å, and lies 0.6 Å off the site.", "These energies put the crystal 75 meV per atom above its competing phases of other formulas, so it is taken as level with them, which narrows the chemical potentials' range or fixes them.", "The following capture's numbers are only for information, and aren't settled, since its level may in truth be shallow. At a charge of 0 the defect can capture an electron from the conduction-band bottom, which frees 0.93 eV. The atoms then move, by 1.1 amu^½ Å in mass-weighted distance, and give 0.05 eV to phonons, so the emission peaks at 0.88 eV. They relax too little within the cell for the phonons' energy to be told from noise, but by a classical estimate the band is 0.12 eV wide at half its height at 300 K. As it came, that energy is 59 meV, for a Huang–Rhys factor of 0.8, which is only for information. The two states' parabolas cross 3.9 eV up, which is the classical barrier to capture without light. Any error in HSE06's gap passes into these energies.", "N₂ is taken as no richer than at 1000 K and 1 bar, and all else is at 0 K. No growth is in equilibrium with so unstable a crystal. Its own atoms' chemical potentials are on average 0.08 eV higher than those that are used, and one element's may be many times that, which would shift the formation energies, but not the levels.", "At a charge of +1, where it isn't stable, the last carriers may be the band's own, which only so small a cell holds near the defect. The depth of the level (0/−1) is nearly all the valence-band top's move to HSE06's and the size correction, so it may in truth be shallow. Only the nearest neighbours are listed, so longer bonds may be left out.", "The remaining notes are on the crystal's structure and ground state.", "Another structure of this formula, one built by analogy with a form of Cu₂WS₄, in space group I-42m, lies 7 meV per atom below the crystal."]}, "run_times": {"this_property": ["Our DFT code, r²SCAN single point, 2 runs (7 atoms): 6 s (54 k-points) and 12 s (250 k-points) on 4 vCPUs (AMD EPYC).", "Our DFT code, r²SCAN single point with band energies, 2 runs (7 atoms, 54 k-points): 8 s (bands at 62 k-points) and 10 s (bands at 24 k-points) on 4 vCPUs (AMD EPYC).", "Our DFT code, HSE06 single point with band energies (7 atoms, 108 k-points, bands at 7 k-points): 61 s on 16 vCPUs (AMD EPYC).", "Our DFT code, r²SCAN single point with band energies (7 atoms, 128 k-points, bands at 4 k-points): 7 s on 4 vCPUs (Intel Xeon).", "Our DFT code, r²SCAN DFPT Γ-point phonons, permittivity and Born charges with their ground state (7 atoms, 96 k-points, further k-points of its own for the field's response): 15 s on 16 vCPUs (AMD EPYC).", "pydefect, finite-size charge corrections, 16 runs: 2 to 3 s each on 4 vCPUs (AMD EPYC), summing to 36 s.", "Its runs, timed or not, include those on the perfect crystal, and any on an element, but not those behind its hull of competing phases."]}}